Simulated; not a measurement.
{"formula": "Ga3AlN4", "space_group": "Pm", "property": "refractive index and optical absorption", "method": {"name": "r²SCAN by independent particles, moved to HSE06's gap, without excitons, local fields, phonons or spin–orbit coupling", "program": "dft", "known_error": "In our tests on 54 crystals with direct gaps over 1.2 eV, it missed the refractive index measured below the gap by 3% on average, while Abbe numbers were about a quarter too high, and absorption near the edge was often only half the measured."}, "notes": ["The onsets share the error of HSE06's gap. In our tests on 150 semiconductors to which it gave 1 to 4 eV, HSE06 missed the measured gap by 0.3 eV on average, and was up to about 1 eV too narrow in ionic ones.", "The remaining notes are on the crystal's structure and ground state.", "The gap in r²SCAN is typically 20 to 30% too narrow, by our tests."], "structure": {"cell": {"a": 5.139, "b": 3.163, "c": 5.477, "beta": 90.04}, "sites": [["Ga", "1a", 0, 0, 0], ["Ga", "1a", 0.4993, 0, 0.6653], ["Ga", "1b", 0.0001, 0.5, 0.4964], ["Al", "1b", 0.4987, 0.5, 0.1642], ["N", "1a", 0.3819, 0, 0.0055], ["N", "1a", 0.879, 0, 0.6653], ["N", "1b", 0.3798, 0.5, 0.4909], ["N", "1b", 0.8675, 0.5, 0.1642]], "relaxed_in": "r²SCAN", "starting_structure": "a calculated one from the Materials Project"}, "values": {"refractive_index_at_long_wavelengths": 2.16, "electronic_permittivity": 4.67, "refractive_index_at_589_nm": 2.22, "refractive_index_at_589_nm_by_polarisation": {"along b": 2.2, "along c": 2.21, "along a": 2.24}, "birefringence_at_long_wavelengths": 0.028, "birefringence_at_589_nm": 0.031, "abbe_number": 29, "onset_of_direct_absorption_at_1_per_μm_eV": 3.76, "onset_above_band_gap_eV": 0.04, "onset_of_direct_absorption_at_10_per_μm_eV": 4.68, "direct_absorption_at_589_nm_per_μm": 0, "efficiency_of_an_ideal_solar_cell_0.5_μm_thick_by_direct_absorption_percent": 0.4}, "ground_state": {"method": "r²SCAN", "program": "dft", "energy_above_hull_meV_per_atom": 4, "magnetic_order": "none"}, "notes_on_the_results": {"notes": ["Every transition is moved up by 0.83 eV, which makes the least direct gap 3.72 eV, as in HSE06. That is also its band gap.", "The transition across r²SCAN's least direct gap, at Γ, is allowed: its Kane energy 2|p|²/m is 3.7 eV, as a mean over polarisations. Another strong transition lies only 0.06 eV higher, and isn't counted.", "Some polarisation reaches 1 per μm at 3.73 eV, and at 3.82 eV all of them do, a spread of 0.08 eV.", "Up to 11 eV, the mean ε₂, smoothed, has peaks of 7.0 at 8.2 eV and 7.4 at 9.1 eV.", "The remaining notes are on the crystal's structure and ground state.", "An estimate puts this formula's other structure higher. It rests on a stored DFT result in the DFT code's r²SCAN."]}, "run_times": {"this_property": ["HSE06 single point with band energies (8 atoms, 108 k-points, bands at 1 k-point): 24 s on 16 vCPUs (AMD EPYC).", "r²SCAN single point with independent-particle optics, 2 runs (8 atoms, 180 k-points): 10 s (1 k-point for the optics, 13 empty bands) and 3.6 min (22 empty bands) on 4 vCPUs (AMD EPYC).", "Together these used 21 vCPU-minutes."]}}